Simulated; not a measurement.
{"material": "amorphous La₂Ti₂O₇ on GaN", "family": "amorphous insulators on GaN and silicon carbide", "design": {"channel": "GaN", "host": "Ti", "guest": "La", "share": 0.5, "nitrogen": 0}, "what": "one periodic stack of amorphous La₂Ti₂O₇ and GaN(0001), with two interfaces", "formula": "Ga120La18Ti18H18N120O72", "method": "Quenched from the melt with the learned potential PET-MAD, and partly relaxed in r²SCAN with the channel's inner planes held. The barriers use this stack's line-up, HSE06 edges for the channel, and dielectric-dependent PBE0 edges for the vibrating glass. The channel is two mirrored halves, whose backs are capped with hydrogen and face each other across a gap.", "check_against_measurements": {"summary": "Barriers for holes were compared with 18 photoemission values from three groups, mostly of simple oxides on GaN. A change of insulator within one group's values was 0.63 eV off, against 1.03 eV for predicting no change, but among the metal oxides alone it was hardly better than predicting no change. Barriers for electrons failed the same check (1.6 eV off, no better than no change), and oxynitrides, the interface's own dipole and the other properties are unchecked.", "properties": {"barrier for holes": {"bar": "missed, with an error in a change of 0.63 eV, where 0.5 was allowed and predicting no change gives 1.03", "least_change_taken_as_resolved": "0.65 eV"}}, "failed": {"barrier for electrons": "an error in a change of 1.63 eV, against a bar of 0.50 and 1.60 for predicting no change"}}, "known_limit": "Against 12 measured cases on GaN and SiC, ten of this method's conduction edges were within about 0.8 eV, as often high as low. MgO's was about 3 eV too low, and that of an oxide of Al and Ti 1.5 eV too high. So a change in the barrier for electrons between insulators was no better than predicting none.", "caveats": ["By our own rule, a cell is partly crystallised if its cations' strongest Bragg peak is over half a perfect crystal's. Glassy ones have 0.15 to 0.4 of it, and some lie between.", "The hybrid's gaps of these glasses can miss those of real films by about 2 eV either way. Silica's is 9.9 eV against a measured 8.9 (Afanas'ev and Stesmans, 2000), and MgO's barriers on GaN are 2.3 eV for holes and 0.1 for electrons, against a measured 1.2 and 2.8 (Supardan and colleagues, 2019)."], "against_photoemission": "This very pair wasn't compared. In the check's La₂O₃ on GaN, the barrier for holes is 0.97 eV below one group's measured value. In the check's TiO₂ on GaN, the insulator's conduction edge over the channel's valence edge is 0.53 eV above one group's measured value, and the barrier for holes is 0.34 eV above one group's measured value. This design may miss by another amount.", "quench_ps": 13.8, "partly_crystallised": false, "strongest_bragg_peak_of_the_cations": 0.246, "barriers_ev": {"electrons": 1.085, "holes": 0.849}, "r2scan_gap_at_one_k_point_ev": 2.271, "largest_force_left_ev_angstrom": 0.222, "structure_from_learned_potential": {"lattice_angstrom": [[9.567, 5.524, 0.0], [-9.567, 5.524, 0.0], [0.0, 0.0, 45.327]], "sites_fractional": [["Ga", 0.0008, 0.4995, 0.6211], ["Ga", 0.1663, 0.8341, 0.62], ["Ga", 0.9959, 0.9996, 0.6193], ["Ga", 0.1676, 0.3349, 0.6189], ["Ga", 0.3339, 0.6679, 0.6178], ["Ga", 0.3322, 0.1641, 0.6191], ["Ga", 0.4969, 0.5046, 0.6165], ["Ga", 0.6666, 0.8351, 0.6192], ["Ga", 0.4978, 0.9992, 0.618], ["Ga", 0.6639, 0.329, 0.6151], ["Ga", 0.83, 0.6637, 0.62], ["Ga", 0.8293, 0.1659, 0.6167], ["N", 0.165, 0.6671, 0.6056], ["N", 0.3306, 0.9974, 0.6043], ["N", 0.1652, 0.1656, 0.6059], ["N", 0.3298, 0.5014, 0.6032], ["N", 0.4999, 0.8335, 0.6044], ["N", 0.4964, 0.3344, 0.6047], ["N", 0.6679, 0.6698, 0.6046], ["N", 0.8318, 0.0003, 0.604], ["N", 0.6629, 0.1626, 0.6026], ["N", 0.8344, 0.4986, 0.6053], ["N", 0.9988, 0.8325, 0.6062], ["N", 0.9991, 0.3335, 0.6056], ["Ga", 0.1663, 0.6668, 0.5622], ["Ga", 0.3328, 0.9992, 0.5616], ["Ga", 0.1664, 0.1664, 0.5622], ["Ga", 0.3326, 0.5003, 0.5609], ["Ga", 0.5004, 0.8334, 0.5616], ["Ga", 0.4988, 0.3331, 0.5614], ["Ga", 0.6675, 0.6678, 0.5617], ["Ga", 0.833, 0.9996, 0.5614], ["Ga", 0.666, 0.1654, 0.5604], ["Ga", 0.8347, 0.5007, 0.5619], ["Ga", 0.0001, 0.8332, 0.5624], ["Ga", 0.0003, 0.3341, 0.562], ["N", 0.0, 0.5, 0.5476], ["N", 0.1667, 0.8333, 0.5476], ["N", 0.0, 0.0, 0.5476], ["N", 0.1667, 0.3333, 0.5476], ["N", 0.3333, 0.6667, 0.5476], ["N", 0.3333, 0.1667, 0.5476], ["N", 0.5, 0.5, 0.5476], ["N", 0.6667, 0.8333, 0.5476], ["N", 0.5, 0.0, 0.5476], ["N", 0.6667, 0.3333, 0.5476], ["N", 0.8333, 0.6667, 0.5476], ["N", 0.8333, 0.1667, 0.5476], ["Ga", 0.0, 0.5, 0.5044], ["Ga", 0.1667, 0.8333, 0.5044], ["Ga", 0.0, 0.0, 0.5044], ["Ga", 0.1667, 0.3333, 0.5044], ["Ga", 0.3333, 0.6667, 0.5044], ["Ga", 0.3333, 0.1667, 0.5044], ["Ga", 0.5, 0.5, 0.5044], ["Ga", 0.6667, 0.8333, 0.5044], ["Ga", 0.5, 0.0, 0.5044], ["Ga", 0.6667, 0.3333, 0.5044], ["Ga", 0.8333, 0.6667, 0.5044], ["Ga", 0.8333, 0.1667, 0.5044], ["N", 0.1667, 0.6667, 0.4903], ["N", 0.3333, 1.0, 0.4903], ["N", 0.1667, 0.1667, 0.4903], ["N", 0.3333, 0.5, 0.4903], ["N", 0.5, 0.8333, 0.4903], ["N", 0.5, 0.3333, 0.4903], ["N", 0.6667, 0.6667, 0.4903], ["N", 0.8333, 1.0, 0.4903], ["N", 0.6667, 0.1667, 0.4903], ["N", 0.8333, 0.5, 0.4903], ["N", 0.0, 0.8333, 0.4903], ["N", 1.0, 0.3333, 0.4903], ["Ga", 0.1667, 0.6667, 0.4471], ["Ga", 0.3333, 1.0, 0.4471], ["Ga", 0.1667, 0.1667, 0.4471], ["Ga", 0.3333, 0.5, 0.4471], ["Ga", 0.5, 0.8333, 0.4471], ["Ga", 0.5, 0.3333, 0.4471], ["Ga", 0.6667, 0.6667, 0.4471], ["Ga", 0.8333, 1.0, 0.4471], ["Ga", 0.6667, 0.1667, 0.4471], ["Ga", 0.8333, 0.5, 0.4471], ["Ga", 0.0, 0.8333, 0.4471], ["Ga", 1.0, 0.3333, 0.4471], ["N", 0.0, 0.5, 0.433], ["N", 0.1667, 0.8333, 0.433], ["N", 0.0, 0.0, 0.433], ["N", 0.1667, 0.3333, 0.433], ["N", 0.3333, 0.6667, 0.433], ["N", 0.3333, 0.1667, 0.433], ["N", 0.5, 0.5, 0.433], ["N", 0.6667, 0.8333, 0.433], ["N", 0.5, 0.0, 0.433], ["N", 0.6667, 0.3333, 0.433], ["N", 0.8333, 0.6667, 0.433], ["N", 0.8333, 0.1667, 0.433], ["Ga", 0.0, 0.5, 0.3898], ["Ga", 0.1667, 0.8333, 0.3898], ["Ga", 0.0, 0.0, 0.3898], ["Ga", 0.1667, 0.3333, 0.3898], ["Ga", 0.3333, 0.6667, 0.3898], ["Ga", 0.3333, 0.1667, 0.3898], ["Ga", 0.5, 0.5, 0.3898], ["Ga", 0.6667, 0.8333, 0.3898], ["Ga", 0.5, 0.0, 0.3898], ["Ga", 0.6667, 0.3333, 0.3898], ["Ga", 0.8333, 0.6667, 0.3898], ["Ga", 0.8333, 0.1667, 0.3898], ["N", 0.1667, 0.6667, 0.3757], ["N", 0.3333, 1.0, 0.3757], ["N", 0.1667, 0.1667, 0.3757], ["N", 0.3333, 0.5, 0.3757], ["N", 0.5, 0.8333, 0.3757], ["N", 0.5, 0.3333, 0.3757], ["N", 0.6667, 0.6667, 0.3757], ["N", 0.8333, 1.0, 0.3757], ["N", 0.6667, 0.1667, 0.3757], ["N", 0.8333, 0.5, 0.3757], ["N", 0.0, 0.8333, 0.3757], ["N", 1.0, 0.3333, 0.3757], ["H", 0.3333, 1.0, 0.3532], ["H", 0.1667, 0.1667, 0.3532], ["H", 0.3333, 0.5, 0.3532], ["H", 0.5, 0.8333, 0.3532], ["H", 0.6667, 0.6667, 0.3532], ["H", 0.6667, 0.1667, 0.3532], ["H", 0.8333, 0.5, 0.3532], ["H", 0.0, 0.8333, 0.3532], ["H", 1.0, 0.3333, 0.3532], ["Ga", 0.0003, 0.4946, 0.9991], ["Ga", 0.1656, 0.8275, 0.0116], ["Ga", 0.0073, 0.9952, 0.0009], ["Ga", 0.1634, 0.3263, 0.9997], ["Ga", 0.3384, 0.6696, 0.999], ["Ga", 0.3317, 0.1683, 0.0009], ["Ga", 0.5037, 0.5032, 0.9974], ["Ga", 0.6723, 0.832, 0.0009], ["Ga", 0.4961, 0.9992, 0.9985], ["Ga", 0.6646, 0.3305, 0.9973], ["Ga", 0.8333, 0.6598, 0.0021], ["Ga", 0.8293, 0.1614, 0.9965], ["N", 0.1679, 0.6608, 0.0148], ["N", 0.3315, 0.999, 0.0152], ["N", 0.1667, 0.1644, 0.0156], ["N", 0.3343, 0.499, 0.0123], ["N", 0.5047, 0.8358, 0.0135], ["N", 0.5011, 0.3355, 0.013], ["N", 0.6678, 0.6638, 0.0146], ["N", 0.839, 0.9994, 0.0133], ["N", 0.6639, 0.164, 0.0125], ["N", 0.8333, 0.4932, 0.0138], ["N", 0.9972, 0.8258, 0.0163], ["N", 0.9959, 0.3273, 0.0134], ["Ga", 0.1667, 0.6622, 0.0586], ["Ga", 0.3365, 0.0031, 0.0587], ["Ga", 0.1668, 0.1669, 0.0578], ["Ga", 0.334, 0.4993, 0.0562], ["Ga", 0.5008, 0.834, 0.0568], ["Ga", 0.5013, 0.3349, 0.0565], ["Ga", 0.6657, 0.6658, 0.0575], ["Ga", 0.8341, 0.001, 0.0567], ["Ga", 0.6673, 0.167, 0.0561], ["Ga", 0.833, 0.498, 0.057], ["Ga", 0.9971, 0.8329, 0.0594], ["Ga", 0.9989, 0.3314, 0.0565], ["N", 0.0, 0.5, 0.0714], ["N", 0.1667, 0.8333, 0.0714], ["N", 0.0, 0.0, 0.0714], ["N", 0.1667, 0.3333, 0.0714], ["N", 0.3333, 0.6667, 0.0714], ["N", 0.3333, 0.1667, 0.0714], ["N", 0.5, 0.5, 0.0714], ["N", 0.6667, 0.8333, 0.0714], ["N", 0.5, 0.0, 0.0714], ["N", 0.6667, 0.3333, 0.0714], ["N", 0.8333, 0.6667, 0.0714], ["N", 0.8333, 0.1667, 0.0714], ["Ga", 0.0, 0.5, 0.1146], ["Ga", 0.1667, 0.8333, 0.1146], ["Ga", 0.0, 0.0, 0.1146], ["Ga", 0.1667, 0.3333, 0.1146], ["Ga", 0.3333, 0.6667, 0.1146], ["Ga", 0.3333, 0.1667, 0.1146], ["Ga", 0.5, 0.5, 0.1146], ["Ga", 0.6667, 0.8333, 0.1146], ["Ga", 0.5, 0.0, 0.1146], ["Ga", 0.6667, 0.3333, 0.1146], ["Ga", 0.8333, 0.6667, 0.1146], ["Ga", 0.8333, 0.1667, 0.1146], ["N", 0.1667, 0.6667, 0.1287], ["N", 0.3333, 1.0, 0.1287], ["N", 0.1667, 0.1667, 0.1287], ["N", 0.3333, 0.5, 0.1287], ["N", 0.5, 0.8333, 0.1287], ["N", 0.5, 0.3333, 0.1287], ["N", 0.6667, 0.6667, 0.1287], ["N", 0.8333, 1.0, 0.1287], ["N", 0.6667, 0.1667, 0.1287], ["N", 0.8333, 0.5, 0.1287], ["N", 0.0, 0.8333, 0.1287], ["N", 1.0, 0.3333, 0.1287], ["Ga", 0.1667, 0.6667, 0.1719], ["Ga", 0.3333, 1.0, 0.1719], ["Ga", 0.1667, 0.1667, 0.1719], ["Ga", 0.3333, 0.5, 0.1719], ["Ga", 0.5, 0.8333, 0.1719], ["Ga", 0.5, 0.3333, 0.1719], ["Ga", 0.6667, 0.6667, 0.1719], ["Ga", 0.8333, 1.0, 0.1719], ["Ga", 0.6667, 0.1667, 0.1719], ["Ga", 0.8333, 0.5, 0.1719], ["Ga", 0.0, 0.8333, 0.1719], ["Ga", 1.0, 0.3333, 0.1719], ["N", 0.0, 0.5, 0.186], ["N", 0.1667, 0.8333, 0.186], ["N", 0.0, 0.0, 0.186], ["N", 0.1667, 0.3333, 0.186], ["N", 0.3333, 0.6667, 0.186], ["N", 0.3333, 0.1667, 0.186], ["N", 0.5, 0.5, 0.186], ["N", 0.6667, 0.8333, 0.186], ["N", 0.5, 0.0, 0.186], ["N", 0.6667, 0.3333, 0.186], ["N", 0.8333, 0.6667, 0.186], ["N", 0.8333, 0.1667, 0.186], ["Ga", 0.0, 0.5, 0.2292], ["Ga", 0.1667, 0.8333, 0.2292], ["Ga", 0.0, 0.0, 0.2292], ["Ga", 0.1667, 0.3333, 0.2292], ["Ga", 0.3333, 0.6667, 0.2292], ["Ga", 0.3333, 0.1667, 0.2292], ["Ga", 0.5, 0.5, 0.2292], ["Ga", 0.6667, 0.8333, 0.2292], ["Ga", 0.5, 0.0, 0.2292], ["Ga", 0.6667, 0.3333, 0.2292], ["Ga", 0.8333, 0.6667, 0.2292], ["Ga", 0.8333, 0.1667, 0.2292], ["N", 0.1667, 0.6667, 0.2433], ["N", 0.3333, 1.0, 0.2433], ["N", 0.1667, 0.1667, 0.2433], ["N", 0.3333, 0.5, 0.2433], ["N", 0.5, 0.8333, 0.2433], ["N", 0.5, 0.3333, 0.2433], ["N", 0.6667, 0.6667, 0.2433], ["N", 0.8333, 1.0, 0.2433], ["N", 0.6667, 0.1667, 0.2433], ["N", 0.8333, 0.5, 0.2433], ["N", 0.0, 0.8333, 0.2433], ["N", 1.0, 0.3333, 0.2433], ["H", 0.3333, 1.0, 0.2658], ["H", 0.1667, 0.1667, 0.2658], ["H", 0.3333, 0.5, 0.2658], ["H", 0.5, 0.8333, 0.2658], ["H", 0.6667, 0.6667, 0.2658], ["H", 0.6667, 0.1667, 0.2658], ["H", 0.8333, 0.5, 0.2658], ["H", 0.0, 0.8333, 0.2658], ["H", 1.0, 0.3333, 0.2658], ["O", 0.1535, 0.0373, 0.8043], ["O", 0.5359, 0.5295, 0.9556], ["O", 0.5639, 0.3554, 0.7368], ["Ti", 0.6639, 0.1702, 0.6797], ["O", 0.3439, 0.0669, 0.9038], ["O", 0.9703, 0.203, 0.7034], ["O", 0.0543, 0.6574, 0.7135], ["O", 0.017, 0.5027, 0.9586], ["O", 0.24, 0.0504, 0.716], ["O", 0.6491, 0.7638, 0.8598], ["Ti", 0.0492, 0.0137, 0.8379], ["La", 0.9484, 0.7946, 0.696], ["O", 0.8598, 0.934, 0.7129], ["O", 0.9572, 0.9861, 0.6594], ["Ti", 0.4628, 0.6442, 0.866], ["O", 0.101, 0.4113, 0.837], ["La", 0.273, 0.3348, 0.8128], ["La", 0.5883, 0.0296, 0.7504], ["O", 0.3326, 0.1279, 0.6588], ["O", 0.6164, 0.7466, 0.7824], ["O", 0.3468, 0.679, 0.6595], ["O", 0.8131, 0.6427, 0.66], ["La", 0.097, 0.6262, 0.8428], ["O", 0.8359, 0.6542, 0.9609], ["Ti", 0.1729, 0.6706, 0.684], ["Ti", 0.3371, 0.0108, 0.6852], ["O", 0.8327, 0.84, 0.9131], ["O", 0.6196, 0.9407, 0.8188], ["O", 0.6054, 0.3045, 0.8874], ["Ti", 0.7146, 0.6794, 0.9401], ["O", 0.3432, 0.6887, 0.9589], ["O", 0.5854, 0.9616, 0.8807], ["La", 0.1845, 0.6279, 0.7571], ["O", 0.4214, 0.1, 0.7711], ["O", 0.2678, 0.8809, 0.8298], ["Ti", 0.5725, 0.2711, 0.7983], ["O", 0.7537, 0.6138, 0.7225], ["O", 0.1146, 0.1876, 0.8484], ["Ti", 0.8361, 0.0178, 0.6824], ["O", 0.4916, 0.6907, 0.7089], ["La", 0.8483, 0.4607, 0.9251], ["O", 0.635, 0.4564, 0.7928], ["Ti", 0.2569, 0.9494, 0.7946], ["O", 0.113, 0.2779, 0.9013], ["Ti", 0.7044, 0.9567, 0.8535], ["O", 0.8922, 0.6367, 0.857], ["La", 0.4711, 0.3082, 0.9279], ["O", 0.6547, 0.0045, 0.7025], ["O", 0.8033, 0.1586, 0.6576], ["Ti", 0.4617, 0.7458, 0.8014], ["O", 0.7038, 0.2519, 0.7712], ["O", 0.3872, 0.4045, 0.7073], ["La", 0.5384, 0.8705, 0.9324], ["O", 0.4506, 0.9788, 0.9589], ["O", 0.8042, 0.0562, 0.7694], ["Ti", 0.916, 0.7568, 0.8897], ["O", 0.682, 0.2749, 0.8283], ["O", 0.9849, 0.4021, 0.7424], ["O", 0.8655, 0.9514, 0.8275], ["O", 0.403, 0.8333, 0.7776], ["La", 0.5184, 0.5453, 0.7496], ["La", 0.9662, 0.0882, 0.9336], ["La", 0.657, 0.4732, 0.8529], ["O", 0.4032, 0.6551, 0.9018], ["O", 0.3282, 0.1553, 0.9609], ["O", 0.1502, 0.3032, 0.9598], ["O", 0.3459, 0.8344, 0.7034], ["O", 0.3668, 0.6851, 0.8376], ["O", 0.8513, 0.1503, 0.8597], ["O", 0.9123, 0.886, 0.7691], ["La", 0.8946, 0.2739, 0.8027], ["O", 0.075, 0.2541, 0.7848], ["La", 0.8185, 0.4853, 0.7529], ["O", 0.1732, 0.8308, 0.6625], ["La", 0.468, 0.0873, 0.863], ["O", 0.1492, 0.8137, 0.7712], ["O", 0.4394, 0.4765, 0.8556], ["La", 0.0467, 0.1147, 0.7469], ["O", 0.0292, 0.7242, 0.9114], ["Ti", 0.7902, 0.9043, 0.7889], ["O", 0.4876, 0.5227, 0.6566], ["O", 0.4947, 0.9989, 0.6591], ["La", 0.2204, 0.9329, 0.9408], ["La", 0.1971, 0.4912, 0.9312], ["O", 0.0095, 0.4454, 0.8884], ["O", 0.7205, 0.5801, 0.9059], ["Ti", 0.5033, 0.8236, 0.6851], ["Ti", 0.9849, 0.3727, 0.7038], ["O", 0.0, 0.5293, 0.7958], ["O", 0.1975, 0.3631, 0.6587], ["O", 0.6648, 0.8612, 0.6599], ["O", 0.8114, 0.1325, 0.9563], ["O", 0.5022, 0.132, 0.7073], ["O", 0.0427, 0.9731, 0.9621], ["O", 0.7919, 0.3281, 0.7027], ["O", 0.0459, 0.9198, 0.8707], ["O", 0.4258, 0.2232, 0.8245], ["Ti", 0.333, 0.4912, 0.6814], ["Ti", 0.3929, 0.1969, 0.7389], ["O", 0.3128, 0.2737, 0.7603], ["O", 0.6837, 0.8174, 0.9598], ["O", 0.3517, 0.5694, 0.7828], ["O", 0.6603, 0.3376, 0.9565], ["Ti", 0.0257, 0.2997, 0.8701], ["La", 0.6173, 0.4506, 0.6852], ["O", 0.0339, 0.5174, 0.6619], ["O", 0.1928, 0.5233, 0.7052], ["O", 0.6415, 0.2898, 0.6548]]}, "structure_after_r2scan": {"lattice_angstrom": [[9.567, 5.524, 0.0], [-9.567, 5.524, 0.0], [0.0, 0.0, 45.327]], "sites_fractional": [["Ga", 0.0029, 0.5011, 0.6218], ["Ga", 0.1677, 0.835, 0.6201], ["Ga", 0.9974, 0.9997, 0.6193], ["Ga", 0.1697, 0.337, 0.62], ["Ga", 0.336, 0.6696, 0.618], ["Ga", 0.334, 0.1655, 0.6192], ["Ga", 0.4988, 0.5056, 0.6165], ["Ga", 0.6682, 0.8363, 0.6189], ["Ga", 0.4995, 0.0004, 0.6178], ["Ga", 0.6654, 0.3302, 0.6152], ["Ga", 0.8319, 0.6652, 0.6207], ["Ga", 0.8308, 0.167, 0.6164], ["N", 0.1667, 0.6681, 0.6059], ["N", 0.3319, 0.9986, 0.6044], ["N", 0.1666, 0.1675, 0.6062], ["N", 0.3315, 0.5025, 0.6035], ["N", 0.5016, 0.8349, 0.6042], ["N", 0.498, 0.3354, 0.6046], ["N", 0.6699, 0.6707, 0.6047], ["N", 0.8338, 0.0014, 0.6039], ["N", 0.6643, 0.1641, 0.6025], ["N", 0.8364, 0.5, 0.6057], ["N", 0.0003, 0.8329, 0.6062], ["N", 0.0014, 0.3354, 0.6058], ["Ga", 0.1664, 0.6669, 0.5624], ["Ga", 0.3328, 0.9994, 0.5617], ["Ga", 0.1665, 0.1669, 0.5625], ["Ga", 0.3326, 0.5003, 0.5612], ["Ga", 0.5005, 0.8336, 0.5615], ["Ga", 0.4989, 0.3333, 0.5614], ["Ga", 0.668, 0.6679, 0.5618], ["Ga", 0.8333, 0.9998, 0.5614], ["Ga", 0.6661, 0.1656, 0.5604], ["Ga", 0.8351, 0.5011, 0.5622], ["Ga", 0.0001, 0.8331, 0.5625], ["Ga", 0.0009, 0.3346, 0.5623], ["N", 0.0, 0.5, 0.5476], ["N", 0.1667, 0.8333, 0.5476], ["N", 0.0, 0.0, 0.5476], ["N", 0.1667, 0.3333, 0.5476], ["N", 0.3333, 0.6667, 0.5476], ["N", 0.3333, 0.1667, 0.5476], ["N", 0.5, 0.5, 0.5476], ["N", 0.6667, 0.8333, 0.5476], ["N", 0.5, 0.0, 0.5476], ["N", 0.6667, 0.3333, 0.5476], ["N", 0.8333, 0.6667, 0.5476], ["N", 0.8333, 0.1667, 0.5476], ["Ga", 0.0, 0.5, 0.5044], ["Ga", 0.1667, 0.8333, 0.5044], ["Ga", 0.0, 0.0, 0.5044], ["Ga", 0.1667, 0.3333, 0.5044], ["Ga", 0.3333, 0.6667, 0.5044], ["Ga", 0.3333, 0.1667, 0.5044], ["Ga", 0.5, 0.5, 0.5044], ["Ga", 0.6667, 0.8333, 0.5044], ["Ga", 0.5, 0.0, 0.5044], ["Ga", 0.6667, 0.3333, 0.5044], ["Ga", 0.8333, 0.6667, 0.5044], ["Ga", 0.8333, 0.1667, 0.5044], ["N", 0.1667, 0.6667, 0.4903], ["N", 0.3333, 1.0, 0.4903], ["N", 0.1667, 0.1667, 0.4903], ["N", 0.3333, 0.5, 0.4903], ["N", 0.5, 0.8333, 0.4903], ["N", 0.5, 0.3333, 0.4903], ["N", 0.6667, 0.6667, 0.4903], ["N", 0.8333, 1.0, 0.4903], ["N", 0.6667, 0.1667, 0.4903], ["N", 0.8333, 0.5, 0.4903], ["N", 0.0, 0.8333, 0.4903], ["N", 1.0, 0.3333, 0.4903], ["Ga", 0.1667, 0.6667, 0.4471], ["Ga", 0.3333, 1.0, 0.4471], ["Ga", 0.1667, 0.1667, 0.4471], ["Ga", 0.3333, 0.5, 0.4471], ["Ga", 0.5, 0.8333, 0.4471], ["Ga", 0.5, 0.3333, 0.4471], ["Ga", 0.6667, 0.6667, 0.4471], ["Ga", 0.8333, 1.0, 0.4471], ["Ga", 0.6667, 0.1667, 0.4471], ["Ga", 0.8333, 0.5, 0.4471], ["Ga", 0.0, 0.8333, 0.4471], ["Ga", 1.0, 0.3333, 0.4471], ["N", 0.0, 0.5, 0.433], ["N", 0.1667, 0.8333, 0.433], ["N", 0.0, 0.0, 0.433], ["N", 0.1667, 0.3333, 0.433], ["N", 0.3333, 0.6667, 0.433], ["N", 0.3333, 0.1667, 0.433], ["N", 0.5, 0.5, 0.433], ["N", 0.6667, 0.8333, 0.433], ["N", 0.5, 0.0, 0.433], ["N", 0.6667, 0.3333, 0.433], ["N", 0.8333, 0.6667, 0.433], ["N", 0.8333, 0.1667, 0.433], ["Ga", 0.0, 0.5, 0.3898], ["Ga", 0.1667, 0.8333, 0.3898], ["Ga", 0.0, 0.0, 0.3898], ["Ga", 0.1667, 0.3333, 0.3898], ["Ga", 0.3333, 0.6667, 0.3898], ["Ga", 0.3333, 0.1667, 0.3898], ["Ga", 0.5, 0.5, 0.3898], ["Ga", 0.6667, 0.8333, 0.3898], ["Ga", 0.5, 0.0, 0.3898], ["Ga", 0.6667, 0.3333, 0.3898], ["Ga", 0.8333, 0.6667, 0.3898], ["Ga", 0.8333, 0.1667, 0.3898], ["N", 0.1667, 0.6667, 0.3757], ["N", 0.3333, 1.0, 0.3757], ["N", 0.1667, 0.1667, 0.3757], ["N", 0.3333, 0.5, 0.3757], ["N", 0.5, 0.8333, 0.3757], ["N", 0.5, 0.3333, 0.3757], ["N", 0.6667, 0.6667, 0.3757], ["N", 0.8333, 1.0, 0.3757], ["N", 0.6667, 0.1667, 0.3757], ["N", 0.8333, 0.5, 0.3757], ["N", 0.0, 0.8333, 0.3757], ["N", 1.0, 0.3333, 0.3757], ["H", 0.3333, 1.0, 0.3532], ["H", 0.1667, 0.1667, 0.3532], ["H", 0.3333, 0.5, 0.3532], ["H", 0.5, 0.8333, 0.3532], ["H", 0.6667, 0.6667, 0.3532], ["H", 0.6667, 0.1667, 0.3532], ["H", 0.8333, 0.5, 0.3532], ["H", 0.0, 0.8333, 0.3532], ["H", 1.0, 0.3333, 0.3532], ["Ga", 0.0006, 0.4973, 0.9996], ["Ga", 0.1659, 0.8299, 0.0105], ["Ga", 0.0068, 0.9979, 0.0001], ["Ga", 0.1626, 0.3283, 0.9996], ["Ga", 0.3389, 0.6715, 0.9989], ["Ga", 0.3321, 0.1715, 0.0004], ["Ga", 0.5032, 0.5047, 0.9976], ["Ga", 0.6706, 0.8336, 0.0023], ["Ga", 0.4951, 0.0003, 0.9987], ["Ga", 0.6642, 0.3322, 0.9973], ["Ga", 0.8323, 0.6624, 0.0023], ["Ga", 0.8288, 0.1614, 0.9966], ["N", 0.169, 0.664, 0.015], ["N", 0.3311, 0.002, 0.015], ["N", 0.1666, 0.1664, 0.0154], ["N", 0.334, 0.5003, 0.0126], ["N", 0.5033, 0.8377, 0.0142], ["N", 0.5014, 0.3375, 0.0133], ["N", 0.6668, 0.6647, 0.0152], ["N", 0.8394, 0.0006, 0.0138], ["N", 0.6637, 0.1655, 0.0125], ["N", 0.833, 0.4959, 0.0139], ["N", 0.9978, 0.8288, 0.0159], ["N", 0.995, 0.3286, 0.0136], ["Ga", 0.1669, 0.6631, 0.0583], ["Ga", 0.3361, 0.0032, 0.0583], ["Ga", 0.1668, 0.1672, 0.0575], ["Ga", 0.3339, 0.4995, 0.0561], ["Ga", 0.5003, 0.8342, 0.057], ["Ga", 0.5013, 0.3352, 0.0564], ["Ga", 0.6655, 0.6656, 0.0576], ["Ga", 0.8346, 0.0014, 0.0567], ["Ga", 0.6673, 0.1672, 0.0559], ["Ga", 0.8328, 0.4982, 0.0568], ["Ga", 0.9973, 0.8333, 0.0589], ["Ga", 0.9987, 0.3315, 0.0564], ["N", 0.0, 0.5, 0.0714], ["N", 0.1667, 0.8333, 0.0714], ["N", 0.0, 0.0, 0.0714], ["N", 0.1667, 0.3333, 0.0714], ["N", 0.3333, 0.6667, 0.0714], ["N", 0.3333, 0.1667, 0.0714], ["N", 0.5, 0.5, 0.0714], ["N", 0.6667, 0.8333, 0.0714], ["N", 0.5, 0.0, 0.0714], ["N", 0.6667, 0.3333, 0.0714], ["N", 0.8333, 0.6667, 0.0714], ["N", 0.8333, 0.1667, 0.0714], ["Ga", 0.0, 0.5, 0.1146], ["Ga", 0.1667, 0.8333, 0.1146], ["Ga", 0.0, 0.0, 0.1146], ["Ga", 0.1667, 0.3333, 0.1146], ["Ga", 0.3333, 0.6667, 0.1146], ["Ga", 0.3333, 0.1667, 0.1146], ["Ga", 0.5, 0.5, 0.1146], ["Ga", 0.6667, 0.8333, 0.1146], ["Ga", 0.5, 0.0, 0.1146], ["Ga", 0.6667, 0.3333, 0.1146], ["Ga", 0.8333, 0.6667, 0.1146], ["Ga", 0.8333, 0.1667, 0.1146], ["N", 0.1667, 0.6667, 0.1287], ["N", 0.3333, 1.0, 0.1287], ["N", 0.1667, 0.1667, 0.1287], ["N", 0.3333, 0.5, 0.1287], ["N", 0.5, 0.8333, 0.1287], ["N", 0.5, 0.3333, 0.1287], ["N", 0.6667, 0.6667, 0.1287], ["N", 0.8333, 1.0, 0.1287], ["N", 0.6667, 0.1667, 0.1287], ["N", 0.8333, 0.5, 0.1287], ["N", 0.0, 0.8333, 0.1287], ["N", 1.0, 0.3333, 0.1287], ["Ga", 0.1667, 0.6667, 0.1719], ["Ga", 0.3333, 1.0, 0.1719], ["Ga", 0.1667, 0.1667, 0.1719], ["Ga", 0.3333, 0.5, 0.1719], ["Ga", 0.5, 0.8333, 0.1719], ["Ga", 0.5, 0.3333, 0.1719], ["Ga", 0.6667, 0.6667, 0.1719], ["Ga", 0.8333, 1.0, 0.1719], ["Ga", 0.6667, 0.1667, 0.1719], ["Ga", 0.8333, 0.5, 0.1719], ["Ga", 0.0, 0.8333, 0.1719], ["Ga", 1.0, 0.3333, 0.1719], ["N", 0.0, 0.5, 0.186], ["N", 0.1667, 0.8333, 0.186], ["N", 0.0, 0.0, 0.186], ["N", 0.1667, 0.3333, 0.186], ["N", 0.3333, 0.6667, 0.186], ["N", 0.3333, 0.1667, 0.186], ["N", 0.5, 0.5, 0.186], ["N", 0.6667, 0.8333, 0.186], ["N", 0.5, 0.0, 0.186], ["N", 0.6667, 0.3333, 0.186], ["N", 0.8333, 0.6667, 0.186], ["N", 0.8333, 0.1667, 0.186], ["Ga", 0.0, 0.5, 0.2292], ["Ga", 0.1667, 0.8333, 0.2292], ["Ga", 0.0, 0.0, 0.2292], ["Ga", 0.1667, 0.3333, 0.2292], ["Ga", 0.3333, 0.6667, 0.2292], ["Ga", 0.3333, 0.1667, 0.2292], ["Ga", 0.5, 0.5, 0.2292], ["Ga", 0.6667, 0.8333, 0.2292], ["Ga", 0.5, 0.0, 0.2292], ["Ga", 0.6667, 0.3333, 0.2292], ["Ga", 0.8333, 0.6667, 0.2292], ["Ga", 0.8333, 0.1667, 0.2292], ["N", 0.1667, 0.6667, 0.2433], ["N", 0.3333, 1.0, 0.2433], ["N", 0.1667, 0.1667, 0.2433], ["N", 0.3333, 0.5, 0.2433], ["N", 0.5, 0.8333, 0.2433], ["N", 0.5, 0.3333, 0.2433], ["N", 0.6667, 0.6667, 0.2433], ["N", 0.8333, 1.0, 0.2433], ["N", 0.6667, 0.1667, 0.2433], ["N", 0.8333, 0.5, 0.2433], ["N", 0.0, 0.8333, 0.2433], ["N", 1.0, 0.3333, 0.2433], ["H", 0.3333, 1.0, 0.2658], ["H", 0.1667, 0.1667, 0.2658], ["H", 0.3333, 0.5, 0.2658], ["H", 0.5, 0.8333, 0.2658], ["H", 0.6667, 0.6667, 0.2658], ["H", 0.6667, 0.1667, 0.2658], ["H", 0.8333, 0.5, 0.2658], ["H", 0.0, 0.8333, 0.2658], ["H", 1.0, 0.3333, 0.2658], ["O", 0.154, 0.0348, 0.8149], ["O", 0.5345, 0.5319, 0.9561], ["O", 0.5685, 0.3522, 0.7387], ["Ti", 0.6641, 0.1693, 0.6792], ["O", 0.3671, 0.0909, 0.9027], ["O", 0.9808, 0.2036, 0.6979], ["O", 0.0663, 0.6678, 0.7156], ["O", 0.02, 0.5138, 0.9598], ["O", 0.2451, 0.0429, 0.7154], ["O", 0.6423, 0.7619, 0.8553], ["Ti", 0.049, 0.0441, 0.8443], ["La", 0.9544, 0.8028, 0.6973], ["O", 0.8618, 0.9408, 0.7131], ["O", 0.9598, 0.9813, 0.6593], ["Ti", 0.4558, 0.6474, 0.8639], ["O", 0.0755, 0.4456, 0.8407], ["La", 0.2972, 0.3401, 0.8105], ["La", 0.6064, 0.0345, 0.7511], ["O", 0.3356, 0.135, 0.659], ["O", 0.6507, 0.7659, 0.7819], ["O", 0.354, 0.685, 0.6592], ["O", 0.8178, 0.646, 0.6609], ["La", 0.1089, 0.6716, 0.8329], ["O", 0.8323, 0.6653, 0.9614], ["Ti", 0.1845, 0.6823, 0.6856], ["Ti", 0.3399, 0.0135, 0.6843], ["O", 0.8107, 0.8516, 0.9144], ["O", 0.6204, 0.9581, 0.8188], ["O", 0.6264, 0.3372, 0.8876], ["Ti", 0.7089, 0.6888, 0.9407], ["O", 0.3474, 0.6899, 0.9591], ["O", 0.5957, 0.9644, 0.8813], ["La", 0.2026, 0.6226, 0.757], ["O", 0.4329, 0.0937, 0.7704], ["O", 0.307, 0.9192, 0.8386], ["Ti", 0.5851, 0.2859, 0.7973], ["O", 0.7636, 0.6162, 0.723], ["O", 0.1138, 0.2255, 0.8443], ["Ti", 0.8403, 0.0185, 0.6813], ["O", 0.5003, 0.6973, 0.7086], ["La", 0.8499, 0.4806, 0.9264], ["O", 0.5979, 0.4563, 0.7961], ["Ti", 0.2858, 0.9848, 0.8045], ["O", 0.1245, 0.2939, 0.8992], ["Ti", 0.7075, 0.9605, 0.8522], ["O", 0.91, 0.6911, 0.8554], ["La", 0.4755, 0.3222, 0.9264], ["O", 0.6599, 0.0078, 0.702], ["O", 0.8039, 0.159, 0.6568], ["Ti", 0.4873, 0.7541, 0.8001], ["O", 0.7158, 0.2589, 0.773], ["O", 0.3926, 0.4152, 0.7086], ["La", 0.5421, 0.8768, 0.9324], ["O", 0.4459, 0.9774, 0.9595], ["O", 0.8288, 0.0743, 0.7702], ["Ti", 0.9138, 0.7819, 0.8914], ["O", 0.6988, 0.3157, 0.8284], ["O", 0.0038, 0.3939, 0.7366], ["O", 0.8717, 0.9623, 0.8275], ["O", 0.43, 0.8271, 0.7728], ["La", 0.5431, 0.5564, 0.7497], ["La", 0.9714, 0.0997, 0.9315], ["La", 0.6738, 0.5087, 0.8522], ["O", 0.4041, 0.6613, 0.9004], ["O", 0.3339, 0.1692, 0.9604], ["O", 0.1461, 0.3081, 0.9598], ["O", 0.3502, 0.8374, 0.7031], ["O", 0.3692, 0.6914, 0.834], ["O", 0.8513, 0.1579, 0.86], ["O", 0.9626, 0.928, 0.7674], ["La", 0.9099, 0.2862, 0.8045], ["O", 0.1045, 0.2992, 0.7836], ["La", 0.8377, 0.4724, 0.7465], ["O", 0.1771, 0.8345, 0.6625], ["La", 0.5124, 0.1185, 0.8644], ["O", 0.1852, 0.8117, 0.7887], ["O", 0.4415, 0.4803, 0.8552], ["La", 0.0624, 0.1577, 0.7439], ["O", 0.0271, 0.749, 0.9125], ["Ti", 0.8272, 0.9228, 0.7869], ["O", 0.4916, 0.5229, 0.6567], ["O", 0.498, 0.0011, 0.6588], ["La", 0.2287, 0.9526, 0.9379], ["La", 0.1945, 0.4971, 0.9313], ["O", 0.9927, 0.434, 0.8967], ["O", 0.7291, 0.6031, 0.905], ["Ti", 0.5106, 0.8277, 0.6845], ["Ti", 0.9972, 0.3744, 0.6971], ["O", 0.0011, 0.5294, 0.788], ["O", 0.198, 0.3716, 0.6597], ["O", 0.6681, 0.8619, 0.6594], ["O", 0.8082, 0.1245, 0.9569], ["O", 0.5084, 0.136, 0.7067], ["O", 0.0442, 0.9822, 0.9612], ["O", 0.8005, 0.328, 0.7013], ["O", 0.0371, 0.975, 0.8813], ["O", 0.4255, 0.1932, 0.8208], ["Ti", 0.3424, 0.5004, 0.6816], ["Ti", 0.3989, 0.1852, 0.7395], ["O", 0.3062, 0.2499, 0.7608], ["O", 0.6721, 0.8149, 0.962], ["O", 0.3805, 0.573, 0.7828], ["O", 0.6599, 0.3436, 0.957], ["Ti", 0.0201, 0.3187, 0.8717], ["La", 0.6216, 0.4527, 0.6848], ["O", 0.0357, 0.5178, 0.6628], ["O", 0.2066, 0.5368, 0.7044], ["O", 0.6427, 0.2926, 0.6549]]}, "definitions": "The barrier for holes is the channel's valence edge less the insulator's, and that for electrons is the insulator's conduction edge less the channel's. By our own rule, the glass's valence edge passes over one filled level for every 20 anions, which in oxides usually puts it 0.2 to 0.7 eV under the highest, and with nitrogen can put it further. Its conduction edge passes over up to as many empty levels that are spread over fewer than ten atoms.", "run_times": ["r²SCAN and HSE06 on the channel's crystal (4 atoms): 11 s on 16 vCPUs (Intel Xeon).", "melt, quench and vibrations of the glass with PET-MAD, 6 runs (99 atoms): 1,944 to 2,293 s each on 4 vCPUs (AMD EPYC).", "r²SCAN relaxation of the glass in the DFT code, 6 runs (99 atoms): 175 to 718 s each on 16 vCPUs (AMD EPYC, Intel Xeon).", "levels of the glass in the DFT code, once with HSE06 and twice with dielectric-dependent PBE0, 6 runs (99 atoms): 275 to 429 s each on 16 vCPUs (AMD EPYC, Intel Xeon).", "melt and quench of the insulator on the channel with PET-MAD, 10 runs (276 atoms): 981 to 1,899 s each on 16 vCPUs (AMD EPYC).", "r²SCAN relaxation of the stack in the DFT code, 10 runs (366 atoms): 310 to 1,060 s each on 16 vCPUs (AMD EPYC, Intel Xeon)."]}